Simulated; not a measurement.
{"formula": "Rb2CuScCl6", "space_group": "Fm-3m", "property": "electric field gradients and quadrupole couplings", "method": {"name": "r²SCAN+rVV10", "program": "dft", "known_error": "In our tests on 74 crystals, 83 quadrupole couplings of various elements lay typically 10% from the measured ones, and within 25% four times in five, though small ones can be far off."}, "notes": ["The gradients are for atoms at rest. Vzz is the tensor's principal value of largest size. A coupling is the size of eQVzz/h, for the isotope's tabulated quadrupole moment Q (Stone, IAEA, INDC(NDS)-0833, 2021).", "The remaining notes are on the crystal's structure and ground state.", "r²SCAN binds monovalent Cu in halides too weakly against divalent Cu and the metal, by 0.3 to 0.5 eV for each Cu atom in our tests against measurement. So it makes the real CuCl, CuBr and CuI unstable, and halides with less Cu too stable.", "r²SCAN+rVV10 puts Cu's and Ag's filled d levels too high, so such a compound's gap is typically 1 to 2 eV too narrow, and can close."], "values": {"sites": {"Rb": {"Vzz_1e21_V_per_m2": 0.0}, "Cu": {"Vzz_1e21_V_per_m2": 0.0}, "Sc": {"Vzz_1e21_V_per_m2": 0.0}, "Cl": {"Vzz_1e21_V_per_m2": 8.01, "asymmetry": 0.0, "Vzz_axis": "along ⟨100⟩ (along its bonds to Cu and Sc)", "isotope": "35Cl", "quadrupole_coupling_size_MHz": 15.8, "highest_NQR_line_MHz": 7.91}}}, "structure": {"cell": {"a": 9.957}, "sites": [["Rb", "8c", 0.25, 0.25, 0.25], ["Cu", "4a", 0, 0, 0], ["Sc", "4b", 0.5, 0.5, 0.5], ["Cl", "24e", 0.2506, 0, 0]], "relaxed_in": "r²SCAN+rVV10", "starting_structure": "a calculated one from the Open Quantum Materials Database"}, "ground_state": {"method": "r²SCAN+rVV10", "program": "dft", "energy_above_hull_meV_per_atom": 16, "magnetic_order": "none"}, "notes_on_the_results": {"notes": ["Among the atoms of Cl, Vzz lies along 3 different directions.", "By Löwdin's projections, Cl's p orbital along the axis of Vzz holds 1.78 electrons, and the two across it 1.91 each on average. These counts move charge from anions to cations, so they compare only between sites with like neighbours, and to about 0.03 electron. In our tests an imbalance of under 0.2 electron followed the gradient poorly."]}, "run_times": {"this_property": ["r²SCAN+rVV10 single point with electric field gradients (10 atoms, 6×6×6 k-mesh): 19 s on 4 vCPUs (Intel Xeon).", "r²SCAN+rVV10 single point (10 atoms, 6×6×6 k-mesh): 28 s on 4 vCPUs (Intel Xeon).", "Together these used 3.1 vCPU-minutes."]}}